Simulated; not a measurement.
{"series": "Loss of NH2 from Ge(NH2)Z3 as a radical, in the gas", "what_changes": "the ligand Z, which stays", "about": "These values are gathered from the members' own records, and the series may have further members that aren't given here. A pair of members is compared in the methods that have both. The methods disagree on it if two put it in opposite orders, each by more than any stated margin, and it's otherwise too close to tell if one is within that margin. Signs are counted likewise. A percentage is null where the mean size is within the margin. Agreement between methods doesn't show that they're right.", "quantities": [{"quantity": "the reaction's enthalpy at 298 K, in kJ/mol", "methods_and_checks": ["Single points, in Gaussian bases, on PBE0-D3(BJ) structures, with shared vibrational and spin–orbit terms. CCSD(T) is in a triple-zeta basis, with MP2's correction to quadruple zeta. A member may never have been made. The check that follows covers only the members that are marked as within it. On 36 measured main-group bond enthalpies (nearly all to H, halogens or alkyls, and none of them to Ga or In), ωB97M-V is off by a mean of 10 kJ/mol (3.1%), and passes the marks that were set beforehand."], "members": [{"member": "GeH3(NH2) (Z = H)", "ωB97M-V": 346.9, "PBE0-D3(BJ)": 339.1, "r²SCAN-D4": 327.1, "ωB97M(2)": 355.6, "CCSD(T)": 349.4}, {"member": "GeMe3(NH2) (Z = Me)", "ωB97M-V": 370.5, "PBE0-D3(BJ)": 359.3, "r²SCAN-D4": 348.6, "ωB97M(2)": 378.6, "CCSD(T)": 373.7}, {"member": "GeCl3(NH2) (Z = Cl)", "ωB97M-V": 347.5, "PBE0-D3(BJ)": 336.6, "r²SCAN-D4": 324.1, "ωB97M(2)": 360.3, "CCSD(T)": 357.2}, {"member": "Ge(NH2)4 (Z = NH2, amido)", "ωB97M-V": 367.3, "PBE0-D3(BJ)": 353.7, "r²SCAN-D4": 338.4, "ωB97M(2)": 377.4, "CCSD(T)": 375.2}, {"member": "Ge(NH2)(NMe2)3 (Z = NMe2, dimethylamido)", "ωB97M-V": 359.7, "PBE0-D3(BJ)": 341.7, "r²SCAN-D4": 319.5, "ωB97M(2)": 365.9, "CCSD(T)": 363.7}], "agreement": {"margin": 4.0, "all methods": {"on_each_member's_sign": {"agree": 5, "disagree": 0}, "on_each_pair's_order": {"agree": 6, "disagree": 2, "too_close_to_tell": 2}}, "PBE0-D3(BJ) against ωB97M-V": {"on_each_member's_sign": {"agree": 5, "disagree": 0}, "on_each_pair's_order": {"agree": 7, "disagree": 0, "too_close_to_tell": 3}, "mean_difference": -12.3, "mean_absolute_difference_as_percent_of_the_mean_size": 3.4, "mean_absolute_difference_in_changes_between_members_as_percent_of_their_mean_size": 34.5}, "r²SCAN-D4 against ωB97M-V": {"on_each_member's_sign": {"agree": 5, "disagree": 0}, "on_each_pair's_order": {"agree": 6, "disagree": 2, "too_close_to_tell": 2}, "mean_difference": -26.8, "mean_absolute_difference_as_percent_of_the_mean_size": 7.5, "mean_absolute_difference_in_changes_between_members_as_percent_of_their_mean_size": 71.3}, "ωB97M(2) against ωB97M-V": {"on_each_member's_sign": {"agree": 5, "disagree": 0}, "on_each_pair's_order": {"agree": 8, "disagree": 0, "too_close_to_tell": 2}, "mean_difference": 9.18, "mean_absolute_difference_as_percent_of_the_mean_size": 2.6, "mean_absolute_difference_in_changes_between_members_as_percent_of_their_mean_size": 22.7}, "CCSD(T) against ωB97M-V": {"on_each_member's_sign": {"agree": 5, "disagree": 0}, "on_each_pair's_order": {"agree": 8, "disagree": 0, "too_close_to_tell": 2}, "mean_difference": 5.46, "mean_absolute_difference_as_percent_of_the_mean_size": 1.5, "mean_absolute_difference_in_changes_between_members_as_percent_of_their_mean_size": 28.5}}}, {"quantity": "the length of the bond that breaks, in Å", "methods_and_checks": ["Relaxed in PBE0-D3(BJ), in the DFT code. On 33 measured gas-phase bond lengths, PBE0-D3(BJ) is off by a mean of 0.009 Å (0.5%), and passes the marks that were set beforehand."], "members": [{"member": "GeH3(NH2) (Z = H)", "PBE0-D3(BJ)": 1.839}, {"member": "GeMe3(NH2) (Z = Me)", "PBE0-D3(BJ)": 1.85}, {"member": "GeCl3(NH2) (Z = Cl)", "PBE0-D3(BJ)": 1.799}, {"member": "Ge(NH2)4 (Z = NH2, amido)", "PBE0-D3(BJ)": 1.826}, {"member": "Ge(NH2)(NMe2)3 (Z = NMe2, dimethylamido)", "PBE0-D3(BJ)": 1.834}]}]}